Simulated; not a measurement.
{"formula": "La2SiN3", "space_group": "Cmce", "property": "orbital make-up of the electronic states", "method": {"name": "r²SCAN, with Löwdin's projections of the states", "program": "our DFT code", "known_error": "In our tests on 61 crystals, our DFT code and VASP agreed within 0.05 eV on a centre and 1 point on a share nine times in ten, but another choice of orbitals often changes a share by 10 to 60% of itself, and typically moves a centre by 0.1 eV, or by 0.3 for an early metal's d and 0.7 for a metal's p."}, "notes": ["Our DFT code projects the states on free atoms' orbitals, made orthogonal by Löwdin's method, and our own script averages over energy, so counts and shares are approximate.", "A shell's centre is the mean energy of the middle 80% of its filled states, over all its element's atoms, and its marks are the means around their 10% and 90% points. Its count includes its share of the bonds, so a formally empty shell has one too.", "What a shell has below the lowest energy that is counted, as in the 2s bands of N, O and F, is left out, so its count can be short.", "Energies are from the Fermi level, and states are counted down to −12 eV. A shell may have gaps between its marks, so its centre is a mean and needn't be a level. Weight in a distant band can pull a mark far out, and the centre too.", "Densities of states are of both spins, and are converged to about 5%, except beside narrow peaks and in dips. Those at the Fermi level are averaged over about 0.1 eV, so beside a steep edge they take in its tail.", "The rest of the states lies in shells that aren't named, such as most elements' outer s, or in no orbital, as between the atoms. Most metals' empty p shells aren't projected on, so their neighbours' counts and shares take in part of that weight.", "The d shell of La is wide enough to take in part of the neighbours' states, so its weight in the filled states and at the Fermi level can be too high.", "The f shell of La is empty in the free atom, so its count is mixed in from other states, and its weight in the filled states and at the Fermi level depends much on the projection."], "values": {"filled_shells": {"La 5d": {"electrons_per_atom": 1.5, "centre_eV": -3.68, "lower_mark_eV": -6.4, "upper_mark_eV": -0.3}, "La 4f": {"electrons_per_atom": 0.2, "centre_eV": -3.16, "lower_mark_eV": -5.8, "upper_mark_eV": -0.2}, "Si 3p": {"electrons_per_atom": 1.0, "centre_eV": -6.57, "lower_mark_eV": -9.0, "upper_mark_eV": -4.5}, "N 2p": {"electrons_per_atom": 4.2, "centre_eV": -4.55, "lower_mark_eV": -7.5, "upper_mark_eV": -3.1}}, "states_at_the_fermi_level_per_eV_per_atom": 0.31, "mean_states_per_eV_per_atom_in_ranges_from_the_fermi_level": {"−1.5 to 0 eV": 0.11, "−0.3 to 0 eV": 0.25, "0 to 0.3 eV": 0.37, "0 to 1.5 eV": 0.52}, "shares_at_the_fermi_level_percent": {"La 5d": 69, "La 4f": 15, "N 2p": 10, "Si 3p": 2, "the rest": 5}, "states_at_the_fermi_level_per_eV_per_atom_of_its_element": {"La 5d": 0.64, "La 4f": 0.14, "Si 3p": 0.031, "N 2p": 0.063}}, "structure": {"cell": {"a": 5.465, "b": 10.934, "c": 12.015}, "sites": [["La", "8f", 0, 0.0592, 0.141], ["La", "8f", 0, 0.1391, 0.572], ["Si", "8f", 0, 0.2437, 0.3328], ["N", "8e", 0.25, 0.2764, 0.25], ["N", "8f", 0, 0.0847, 0.3615], ["N", "8f", 0, 0.1577, 0.9477]], "relaxed_in": "r²SCAN", "starting_structure": "a calculated one from the Alexandria database"}, "ground_state": {"method": "r²SCAN", "program": "our DFT code", "energy_above_hull_meV_per_atom": 35, "magnetic_order": "none"}, "notes_on_the_results": {"notes": ["Within 1.5 eV of the Fermi level the density of states, per eV and atom and averaged over about 0.1 eV, is highest (1.08) at the upper end of that range. Unaveraged, it is under 0.002, as in a gap or a very light band, from about −2.33 to −1.03 eV."]}, "run_times": {"this_property": ["Our DFT code, r²SCAN single point with density of states (24 atoms, 147 k-points, 1,176-point k-mesh for the density of states): 81 s on 16 vCPUs (AMD EPYC)."]}}